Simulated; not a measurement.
{"material": "Pm-3m ScPt(110) on Fm-3m LuS(100)", "family": "joints between two conductors", "design": {"substrate": "LuS", "film": "ScPt", "fit": 1}, "method": "One abrupt interface between two stoichiometric slabs in vacuum, at 0 K, with the film strained to the substrate. Indices are on the axes of each space group's standard setting. Each crystal was relaxed beforehand in r²SCAN+rVV10 in VASP. The learned potential PET-MAD ranked its faces and endings, and with D3 chose the arrangement, and but for magnetic metals and some other magnets set the film's thinning and inner displacements and each slab's far face, which DFT holds as they are. r²SCAN+rVV10 in our DFT code (PAW, 480 eV, dipole correction) relaxed up to 6 Å on each side of the interface, and the same atoms of each slab alone, for up to three pairs of endings. The values are those of the pair with the highest work of separation less the cost of its two cuts, which is the potential's less what the bare slabs gain in DFT.", "check_against_measurements": {"summary": "The works were compared with published values for 30 pairs. The 6 pairs of solid elements, whose values rest on estimated surface energies, were 0.27 J/m² off (root mean square), but the 24 of a metal on a carbide, nitride or boride, mostly measured as liquid drops and then raised by 28% (the median by which the solid metals' calculated surface energies exceed their liquids' measured surface tensions), were 1.3 J/m² too high on average, and their differences hardly beat predicting none (1.15 against 1.26 J/m²). The work functions of 41 faces, nearly all of elements, were 0.31 eV off, and 0.11 eV too low on average. Works between other compounds, and the distance, are unchecked. About a fifth of the library was added after this comparison: most of its magnets, ordered alloys and semimetals, every crystal of over 24 atoms, and those with Pr, Nd or a noble gas.", "properties": {"work of separation": {"bar": "missed, with an error in a change of 1.18 J/m², against a bar of 0.45 and 1.44 for predicting no change", "least_change_taken_as_resolved": "1.45 J/m²"}, "contact potential": {"bar": "missed, with an error in a change of 0.41 eV, against a bar of 0.30 and 0.82 for predicting no change", "least_change_taken_as_resolved": "0.45 eV"}}}, "known_limit": "Where our DFT code holds a lanthanide's 4f shell in the core, it uses pslibrary's PAW files with an added f projector. That projector was set by agreement with VASP, so a repeat in VASP isn't wholly independent.", "warnings": ["The 4f electrons of Lu are held in the core, as for a trivalent atom, by pslibrary's PAW files with an added f projector that was set by agreement with VASP.", "Nothing tests how far the two crystals would react in time, or whether this interface could be grown. Other faces, endings or oxygen contents can give very different values."], "substrate": {"formula": "LuS", "space_group": "Fm-3m", "lattice_lengths_A": [5.339, 5.339, 5.339], "face": "(100)", "cells_in_the_ending": 1, "outer_planes_before_relaxing": "LuS, LuS at 2.7 Å", "on_the_relaxed_bare_face": "each element's outermost atom lies at a depth of 0.0 Å for S and 0.4 Å for Lu", "bare_work_function_eV": 2.43}, "film": {"formula": "ScPt", "space_group": "Pm-3m", "lattice_lengths_A": [3.282, 3.282, 3.282], "face": "(110)", "cells_in_the_ending": 1, "outer_planes_before_relaxing": "ScPt, ScPt at 2.3 Å", "on_the_relaxed_bare_face": "each element's outermost atom lies at a depth of 0.0 Å for Sc and 0.3 Å for Pt", "note": "The lattice lengths are the unstrained crystal's, and the bare levels the strained film's.", "bare_work_function_eV": 3.7}, "fit": "10 cells of ScPt(110) on 10 of LuS(100), with [1-1-3] along [010], in 142.5 Å² and 200 atoms; the film is strained by −1.6% and −4.9% in the plane and +3.2% along its normal", "values": {"work_of_separation_J_per_m2": 1.51, "shortest_distance_across_A": 2.72, "contact_potential_eV": 1.26}, "standard_errors": {}, "definitions": {"work_of_separation_J_per_m2": "The energy to part the interface into two relaxed slabs, with the film still strained.", "shortest_distance_across_A": "The shortest distance between an atom of the substrate and one of the film.", "contact_potential_eV": "The film's work function less the substrate's, on the bare faces that join."}, "search": ["the learned potential PET-MAD, with D3's dispersion, relaxed 32 placings, and has a work of separation of 1.57 J/m² for this one", "LuS ends, before relaxing and in one cell of its face, in LuS, LuS at 2.7 Å", "ScPt ends, before relaxing and in one cell of its face, in ScPt, ScPt at 2.3 Å"], "other_endings": [], "bonding": "shortest distance across 2.72 Å (Sc–S, the film's atom first); contacts within 1.17 times their covalent radii and 0.7 Å of both atoms' shortest: Sc–S 5.6 per nm² at 2.72–3.18 Å, Pt–Lu 9.8 per nm² at 2.84–3.72 Å, Sc–Lu 8.4 per nm² at 3.14–3.53 Å", "structure": {"cell_A": [[-7.551, 7.551, 0.0], [-11.327, -7.551, 0.0], [0.0, 0.0, 38.4]], "symbols": "Lu S Lu S Lu S Lu S Lu S Lu S Lu S Lu S Lu S Lu S Lu S Lu S Lu S Lu S Lu S Lu S Lu S Lu S Lu S Lu S Lu S Lu S Lu S Lu S Lu S Lu S Lu S Lu S Lu S Lu S Lu S Lu S Lu S Lu S Lu S Lu S Lu S Lu S Lu S Lu S Lu S Lu S Lu S Lu S Lu S Lu S Lu S Lu S Lu S Lu S Sc Pt Sc Pt Sc Pt Sc Pt Sc Pt Sc Pt Sc Pt Sc Pt Sc Pt Sc Pt Sc Pt Sc Pt Sc Pt Sc Pt Sc Pt Sc Pt Sc Pt Sc Pt Sc Pt Sc Pt Sc Pt Sc Pt Sc Pt Sc Pt Sc Pt Sc Pt Sc Pt Sc Pt Sc Pt Sc Pt Sc Pt Sc Pt Sc Pt Sc Pt Sc Pt Sc Pt Sc Pt Sc Pt Sc Pt Sc Pt Sc Pt Sc Pt Sc Pt Sc Pt Sc Pt Sc Pt Sc Pt Sc Pt Sc Pt Sc Pt", "substrate_atoms": 100, "positions_from_the_learned_potential_A": [[-15.1, -0.0, 7.87], [-13.21, 1.89, 7.55], [-13.21, 1.89, 10.37], [-15.1, 0.0, 10.43], [-15.1, 0.0, 13.07], [-13.21, 1.89, 13.07], [-13.24, 1.87, 15.7], [-15.13, -0.02, 15.74], [-15.3, -0.05, 18.41], [-13.32, 1.84, 18.33], [-11.32, -3.78, 7.87], [-9.44, -1.89, 7.55], [-9.44, -1.89, 10.37], [-11.33, -3.77, 10.43], [-11.33, -3.78, 13.07], [-9.44, -1.89, 13.07], [-9.42, -1.87, 15.74], [-11.3, -3.74, 15.83], [-11.18, -3.71, 18.74], [-9.37, -1.83, 18.42], [-11.32, -0.0, 7.87], [-9.44, 1.89, 7.55], [-9.44, 1.89, 10.37], [-11.33, 0.0, 10.43], [-11.33, -0.0, 13.07], [-9.44, 1.89, 13.07], [-9.48, 1.85, 15.75], [-11.36, -0.03, 15.83], [-11.54, -0.09, 18.76], [-9.61, 1.72, 18.42], [-11.32, 3.77, 7.87], [-9.44, 5.66, 7.55], [-9.44, 5.66, 10.37], [-11.33, 3.78, 10.43], [-11.33, 3.78, 13.07], [-9.44, 5.66, 13.07], [-9.44, 5.66, 15.69], [-11.34, 3.77, 15.76], [-11.42, 3.74, 18.43], [-9.46, 5.64, 18.3], [-7.55, -3.78, 7.87], [-5.66, -1.89, 7.55], [-5.66, -1.89, 10.37], [-7.55, -3.77, 10.43], [-7.55, -3.78, 13.07], [-5.66, -1.89, 13.07], [-5.62, -1.85, 15.75], [-7.53, -3.74, 15.73], [-7.38, -3.63, 18.4], [-5.5, -1.7, 18.41], [-7.55, -0.0, 7.87], [-5.66, 1.89, 7.55], [-5.66, 1.89, 10.37], [-7.55, 0.0, 10.43], [-7.55, 0.0, 13.07], [-5.66, 1.89, 13.07], [-5.66, 1.89, 15.74], [-7.54, 0.01, 15.8], [-7.5, 0.02, 18.62], [-5.68, 1.92, 18.41], [-7.55, 3.77, 7.87], [-16.99, -1.89, 7.55], [-16.99, -1.89, 10.37], [-7.55, 3.78, 10.43], [-7.55, 3.78, 13.07], [-16.99, -1.89, 13.07], [-5.7, 5.63, 15.73], [-7.59, 3.73, 15.77], [-7.8, 3.64, 18.54], [-5.8, 5.5, 18.38], [-3.77, -0.0, 7.87], [-13.21, -5.66, 7.55], [-13.21, -5.66, 10.37], [-3.78, 0.0, 10.43], [-3.78, 0.0, 13.07], [-13.21, -5.66, 13.07], [-13.17, -5.63, 15.76], [-3.74, 0.05, 15.81], [-3.53, 0.14, 18.64], [-13.01, -5.57, 18.44], [-3.77, 3.77, 7.87], [-13.21, -1.89, 7.55], [-13.21, -1.89, 10.37], [-15.1, -3.77, 10.43], [-15.1, -3.78, 13.07], [-13.21, -1.89, 13.07], [-13.25, -1.91, 15.75], [-3.78, 3.76, 15.83], [-3.82, 3.75, 18.76], [-13.35, -1.93, 18.43], [-7.55, 7.55, 7.87], [-9.44, -5.66, 7.55], [-9.44, -5.66, 10.37], [-11.33, -7.55, 10.43], [-0.0, 0.0, 13.07], [-9.44, -5.66, 13.07], [-9.42, -5.64, 15.71], [-11.32, -7.54, 15.7], [-18.8, -0.05, 18.31], [-9.35, -5.56, 18.34], [-11.88, -6.77, 30.85], [-9.61, 6.07, 30.51], [-2.63, 0.02, 28.36], [-7.53, 6.82, 28.43], [-11.87, -6.77, 26.02], [-9.61, 6.07, 26.02], [-2.63, -0.03, 23.62], [-7.48, 6.88, 23.4], [-11.86, -6.62, 21.25], [-2.11, -1.32, 21.35], [-4.7, -0.73, 30.85], [-6.21, -3.0, 30.51], [-6.78, -1.49, 28.36], [-4.14, -2.24, 28.43], [-4.7, -0.73, 26.02], [-6.21, -3.0, 26.02], [-6.89, -1.61, 23.66], [-4.23, -2.27, 23.72], [-4.97, -1.02, 21.17], [-6.22, -3.34, 21.35], [-8.86, -2.24, 30.85], [-10.37, -4.51, 30.51], [-10.93, -3.0, 28.36], [-8.29, -3.75, 28.43], [-8.85, -2.24, 26.02], [-10.36, -4.51, 26.02], [-10.86, -2.9, 23.71], [-8.3, -3.86, 23.49], [-8.86, -2.16, 21.08], [-10.45, -4.29, 21.49], [-6.97, 5.31, 30.85], [-8.48, 3.05, 30.51], [-9.04, 4.55, 28.36], [-6.4, 3.8, 28.43], [-6.96, 5.31, 26.02], [-8.48, 3.05, 26.02], [-8.98, 4.68, 23.69], [-6.38, 3.89, 23.58], [-6.75, 5.4, 21.04], [-8.38, 3.34, 21.44], [-11.12, 3.8, 30.85], [-12.63, 1.54, 30.51], [-13.2, 3.04, 28.36], [-10.56, 2.29, 28.43], [-11.12, 3.8, 26.02], [-12.63, 1.54, 26.02], [-13.23, 2.95, 23.67], [-10.45, 2.34, 23.71], [-11.05, 3.84, 21.56], [-12.56, 1.42, 21.38], [-15.28, 2.29, 30.85], [-16.79, 0.03, 30.51], [-9.8, -6.02, 28.36], [-14.71, 0.78, 28.43], [-15.27, 2.29, 26.02], [-16.78, 0.02, 26.02], [-9.81, -6.02, 23.67], [-14.73, 0.75, 23.45], [-15.45, 2.19, 21.07], [-16.75, 0.01, 21.36], [-13.01, -3.75, 30.85], [-3.19, 1.54, 30.51], [-3.76, 3.04, 28.36], [-12.44, -5.26, 28.43], [-13.01, -3.75, 26.02], [-3.19, 1.54, 26.02], [-3.84, 2.91, 23.71], [-12.46, -5.24, 23.71], [-13.04, -3.78, 21.45], [-3.3, 1.36, 21.38], [-5.84, 2.29, 30.85], [-7.35, 0.03, 30.51], [-7.91, 1.53, 28.36], [-5.27, 0.78, 28.43], [-5.83, 2.29, 26.02], [-7.34, 0.02, 26.02], [-7.82, 1.62, 23.68], [-5.32, 0.59, 23.55], [-5.89, 2.16, 21.09], [-7.39, 0.02, 21.49], [-9.99, 0.78, 30.85], [-11.5, -1.48, 30.51], [-12.06, 0.02, 28.36], [-9.42, -0.73, 28.43], [-9.99, 0.78, 26.02], [-11.5, -1.49, 26.02], [-12.05, 0.07, 23.63], [-9.41, -0.58, 23.57], [-9.79, 1.07, 21.16], [-11.44, -1.35, 21.41], [-14.14, -0.73, 30.85], [-15.65, -3.0, 30.51], [-16.22, -1.49, 28.36], [-13.58, -2.24, 28.43], [-14.14, -0.73, 26.02], [-15.65, -3.0, 26.02], [-16.2, -1.48, 23.67], [-13.58, -2.27, 23.7], [-14.12, -0.88, 21.24], [-15.6, -3.21, 21.52]], "relaxed_positions_A": [[-15.1, -0.0, 7.87], [-13.21, 1.89, 7.55], [-13.21, 1.89, 10.37], [-15.1, 0.0, 10.43], [-15.1, 0.0, 13.07], [-13.21, 1.89, 13.07], [-13.26, 1.87, 15.71], [-15.13, -0.03, 15.71], [-15.29, -0.05, 18.35], [-13.33, 1.85, 18.3], [-11.32, -3.78, 7.87], [-9.44, -1.89, 7.55], [-9.44, -1.89, 10.37], [-11.33, -3.77, 10.43], [-11.33, -3.78, 13.07], [-9.44, -1.89, 13.07], [-9.4, -1.86, 15.75], [-11.3, -3.74, 15.82], [-11.18, -3.71, 18.75], [-9.37, -1.83, 18.41], [-11.32, -0.0, 7.87], [-9.44, 1.89, 7.55], [-9.44, 1.89, 10.37], [-11.33, 0.0, 10.43], [-11.33, 0.0, 13.07], [-9.44, 1.89, 13.07], [-9.47, 1.85, 15.76], [-11.36, -0.03, 15.83], [-11.54, -0.07, 18.77], [-9.59, 1.73, 18.43], [-11.32, 3.77, 7.87], [-9.44, 5.66, 7.55], [-9.44, 5.66, 10.37], [-11.33, 3.78, 10.43], [-11.33, 3.78, 13.07], [-9.44, 5.66, 13.07], [-9.43, 5.67, 15.69], [-11.34, 3.76, 15.76], [-11.43, 3.73, 18.45], [-9.43, 5.62, 18.26], [-7.55, -3.78, 7.87], [-5.66, -1.89, 7.55], [-5.66, -1.89, 10.37], [-7.55, -3.77, 10.43], [-7.55, -3.78, 13.07], [-5.66, -1.89, 13.07], [-5.63, -1.85, 15.76], [-7.53, -3.74, 15.72], [-7.38, -3.62, 18.38], [-5.5, -1.71, 18.41], [-7.55, -0.0, 7.87], [-5.66, 1.89, 7.55], [-5.66, 1.89, 10.37], [-7.55, 0.0, 10.43], [-7.55, 0.0, 13.07], [-5.66, 1.89, 13.07], [-5.68, 1.88, 15.76], [-7.54, 0.01, 15.8], [-7.5, 0.02, 18.63], [-5.66, 1.9, 18.42], [-7.55, 3.77, 7.87], [-16.99, -1.89, 7.55], [-16.99, -1.89, 10.37], [-7.55, 3.78, 10.43], [-7.55, 3.78, 13.07], [-16.99, -1.89, 13.07], [-5.71, 5.64, 15.74], [-7.59, 3.73, 15.77], [-7.76, 3.63, 18.52], [-5.78, 5.49, 18.39], [-3.77, -0.0, 7.87], [-13.21, -5.66, 7.55], [-13.21, -5.66, 10.37], [-3.78, 0.0, 10.43], [-3.78, 0.0, 13.07], [-13.21, -5.66, 13.07], [-13.15, -5.65, 15.77], [-3.73, 0.04, 15.81], [-3.52, 0.11, 18.64], [-13.02, -5.59, 18.46], [-3.77, 3.77, 7.87], [-13.21, -1.89, 7.55], [-13.21, -1.89, 10.37], [-15.1, -3.77, 10.43], [-15.1, -3.78, 13.07], [-13.21, -1.89, 13.07], [-13.26, -1.89, 15.77], [-3.78, 3.75, 15.83], [-3.8, 3.73, 18.8], [-13.35, -1.93, 18.46], [-7.55, 7.55, 7.87], [-9.44, -5.66, 7.55], [-9.44, -5.66, 10.37], [-11.33, -7.55, 10.43], [0.0, 0.0, 13.07], [-9.44, -5.66, 13.07], [-9.4, -5.65, 15.72], [-11.31, -7.54, 15.7], [-18.77, -0.04, 18.31], [-9.35, -5.56, 18.34], [-11.88, -6.77, 30.9], [-9.62, 6.07, 30.56], [-2.63, 0.03, 28.41], [-7.54, 6.82, 28.48], [-11.88, -6.77, 26.07], [-9.61, 6.07, 26.07], [-2.64, -0.04, 23.62], [-7.5, 6.89, 23.37], [-11.9, -6.62, 21.25], [-2.1, -1.34, 21.3], [-4.71, -0.73, 30.9], [-6.22, -2.99, 30.56], [-6.78, -1.48, 28.41], [-4.14, -2.24, 28.48], [-4.71, -0.73, 26.07], [-6.22, -2.99, 26.07], [-6.87, -1.59, 23.68], [-4.23, -2.27, 23.78], [-4.95, -1.0, 21.21], [-6.22, -3.33, 21.3], [-8.86, -2.24, 30.9], [-10.37, -4.5, 30.56], [-10.94, -2.99, 28.41], [-8.3, -3.75, 28.48], [-8.86, -2.24, 26.07], [-10.37, -4.5, 26.07], [-10.89, -2.93, 23.72], [-8.32, -3.83, 23.5], [-8.88, -2.16, 21.1], [-10.45, -4.32, 21.48], [-6.98, 5.32, 30.9], [-8.49, 3.05, 30.56], [-9.05, 4.56, 28.41], [-6.41, 3.8, 28.48], [-6.97, 5.31, 26.07], [-8.48, 3.05, 26.07], [-8.97, 4.68, 23.7], [-6.37, 3.85, 23.67], [-6.77, 5.41, 21.07], [-8.39, 3.32, 21.41], [-11.13, 3.8, 30.9], [-12.64, 1.54, 30.56], [-13.2, 3.05, 28.41], [-10.56, 2.29, 28.48], [-11.12, 3.8, 26.07], [-12.63, 1.54, 26.07], [-13.24, 2.97, 23.68], [-10.45, 2.35, 23.74], [-11.06, 3.85, 21.59], [-12.56, 1.44, 21.35], [-15.28, 2.29, 30.9], [-16.79, 0.03, 30.56], [-9.81, -6.01, 28.41], [-14.71, 0.78, 28.48], [-15.28, 2.29, 26.07], [-16.79, 0.03, 26.07], [-9.8, -6.02, 23.68], [-14.72, 0.75, 23.44], [-15.42, 2.19, 21.08], [-16.77, 0.03, 21.32], [-13.02, -3.75, 30.9], [-3.2, 1.54, 30.56], [-3.76, 3.05, 28.41], [-12.45, -5.26, 28.48], [-13.01, -3.75, 26.07], [-3.2, 1.54, 26.07], [-3.81, 2.93, 23.73], [-12.47, -5.26, 23.73], [-13.04, -3.76, 21.44], [-3.28, 1.39, 21.4], [-5.84, 2.29, 30.9], [-7.35, 0.03, 30.56], [-7.92, 1.54, 28.41], [-5.28, 0.78, 28.48], [-5.84, 2.29, 26.07], [-7.35, 0.03, 26.07], [-7.85, 1.61, 23.7], [-5.31, 0.63, 23.59], [-5.86, 2.17, 21.11], [-7.4, 0.02, 21.5], [-10.0, 0.78, 30.9], [-11.51, -1.48, 30.56], [-12.07, 0.03, 28.41], [-9.43, -0.73, 28.48], [-9.99, 0.78, 26.07], [-11.5, -1.48, 26.07], [-12.06, 0.09, 23.65], [-9.42, -0.63, 23.65], [-9.82, 1.04, 21.2], [-11.46, -1.34, 21.41], [-14.15, -0.73, 30.9], [-15.66, -2.99, 30.56], [-16.22, -1.48, 28.41], [-13.58, -2.24, 28.48], [-14.14, -0.73, 26.07], [-15.65, -2.99, 26.07], [-16.23, -1.46, 23.69], [-13.58, -2.25, 23.72], [-14.13, -0.86, 21.25], [-15.61, -3.19, 21.53]], "largest_force_eV_per_A": 0.025}, "run_times": ["structure search with the learned potential PET-MAD and D3 (200 atoms): 200 s on 16 vCPUs (AMD EPYC).", "r²SCAN+rVV10 relaxation of a slab in our DFT code, 2 runs (100 to 200 atoms): 574 to 5,480 s each on 16 vCPUs (Intel Xeon).", "r²SCAN+rVV10 single point of a slab in our DFT code (200 atoms): 1,429 s on 60 vCPUs (AMD EPYC).", "r²SCAN+rVV10 single point of a slab in our DFT code (100 atoms): 565 s on 16 vCPUs (Intel Xeon).", "r²SCAN+rVV10 relaxation of a slab in our DFT code (100 atoms): 201 s on 16 vCPUs (Intel Xeon).", "r²SCAN+rVV10 single point of a slab in our DFT code (100 atoms): 232 s on 16 vCPUs (Intel Xeon)."]}